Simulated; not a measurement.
{"material": "amorphous SiO₂/largely crystalline HfO₂ with an oxide layer of 75% C and 25% Lu", "family": "dipole layers between amorphous silica and largely crystalline hafnia", "design": {"dopant": "Lu", "codopant": "C", "share": 75}, "added_cations_1e14_per_cm2": {"C": 5.44, "Lu": 1.81}, "method": "Learned potentials made this structure. NEP89 quenched the two films, and PET-MAD relaxed them, and then, with every mass set to 25 u, melted the middle of the stack at 5000 K, held it at 3200 K for 4.5 ps, cooled it to 1400 K in 9 ps and then to 100 K, and relaxed it. r²SCAN at 500 eV (PAW, Γ point, dipole correction) then relaxed it for up to 12 steps, towards 0.12 eV/Å. Atoms tagged 0 stayed where the potentials put them, and those tagged 2 moved as one body. The undoped stacks' and crystalline oxides' values were calculated beforehand in the DFT code, with the same PAW files. A threshold shift is the vacuum step of a blank, which is the same stack with a layer of HfO₂, less this stack's. In trials with C alone, no chain of bonds joined the silica to the hafnia in 12 of 16 cells. The shift of such a cell is that of two separate faces with the oxide between them, and not of a bonded gate stack. About half of the carbon was free CO₂.", "check_against_measurements": "This method missed its check: for six elements, differences between mean shifts were 0.32 V off, where 0.25 was allowed and predicting no change gives 0.44. That supports a large change's direction, and not its size. The other quantities are unchecked. No measured shift was compared for C. No measured shift was compared for Lu.", "limits": "There is no silicon channel, gate metal or fixed charge, and the layer was put at the interface by hand. The potentials have no explicit long-range electrostatics. PET-MAD's energies favour large dipoles more than r²SCAN's do, so it probably exaggerates differences between layers. The slab's free faces can set its gap. The melt's height is fixed by an assumed volume for each oxide, which the added thickness mostly repeats.", "note": "This is one small glass. Its step scatters from glass to glass by 0.6 to 1.2 V, depending on the layer, so only the mean of many is a prediction. A state's shares are as the DFT code divides it among the atoms, and another division would give other shares.", "zero_of_the_shifts": "The blank only adds HfO₂ to HfO₂, which should shift nothing, yet its vacuum step lies 0.26 ± 0.05 V from that of the stack with no layer, for an unknown cause. So the zero of these shifts is unsure by about that much, and those from the blank were mostly more negative than the measured ones.", "threshold_shift_of_all_cells_V": {"mean": -0.466, "standard_error": 0.112, "cells": 119, "mean_from_the_stack_with_no_layer": -0.196}, "left_out_of_the_mean_because": "the gap was under 0.2 eV", "r2SCAN": {"vacuum_step_hafnia_less_silica_eV": -1.549, "slab_gap_eV": 0.001, "highest_filled_state_shares": {"O": 0.94, "Si": 0.02, "Hf": 0.02, "Lu": 0.02, "C": 0.0}, "lowest_empty_state_shares": {"O": 0.93, "Si": 0.03, "Hf": 0.01, "Lu": 0.02, "C": 0.0}, "threshold_shift_V": -0.069, "largest_force_left_eV_per_angstrom": 0.587, "dopants": {"C": {"effective_coordination_number": 2.15, "oxygen_bond_angstrom": 1.197, "share_of_its_oxygens_on_Si": 0.0, "share_of_its_oxygens_on_Hf": 0.38}, "Lu": {"effective_coordination_number": 6.46, "oxygen_bond_angstrom": 2.273, "share_of_its_oxygens_on_Si": 0.5, "share_of_its_oxygens_on_Hf": 0.71}}, "Si_O_Si_bridges": 43, "oxygens_on_one_Si": 10, "O_O_bonds": 0}, "structure_from_the_learned_potentials": {"cell_angstrom": [10.5, 10.5, 30.0], "elements": "O O O O O O Si Si O Si Si O Si Si O O O Si O O O O O Si O Si O O O O O O Si O O Si Si Si O Si O O O O Si O O O Si O O Si Si Si O Si O O O Si O Si O O O Si O O O Si O O O Hf O Hf O O Hf O O O O O Hf Hf O O O O O O Hf O Hf O O O O Hf O O O O O O Hf Hf Hf Hf O O Hf O O O Hf Hf O O O Hf O O O Hf Hf Hf O Hf O O O Hf Hf O O Hf O O O O O Hf O O O O O Lu Lu O C C O O O O C O O O C O C C O", "tags": "01001011010111000000111110000110010111011001010100001110001000111111111121122112221212221211211211112221111212112222212221212222212112111211211111111111111111111111111", "positions_angstrom": [[6.141, 8.973, 7.378], [6.538, 1.039, 12.647], [9.391, 1.949, 9.138], [10.166, 5.298, 6.332], [0.872, 7.932, 10.069], [6.963, 2.756, 8.491], [8.355, 3.222, 9.29], [0.103, 10.277, 13.723], [1.742, 6.793, 5.56], [4.261, 8.598, 10.54], [8.683, 5.002, 6.938], [8.644, 0.379, 11.147], [2.076, 4.108, 12.272], [3.901, 9.866, 14.341], [5.403, 3.307, 6.533], [3.148, 7.397, 7.737], [1.824, 9.548, 8.061], [3.17, 6.574, 6.332], [3.683, 3.306, 8.511], [4.172, 9.455, 9.128], [5.434, 9.129, 11.493], [8.2, 3.653, 10.82], [5.779, 6.921, 13.001], [3.901, 3.184, 10.18], [4.527, 7.051, 10.176], [0.199, 6.823, 6.083], [8.494, 9.266, 6.654], [4.538, 7.1, 5.604], [6.724, 8.22, 5.083], [4.624, 1.872, 10.892], [4.602, 2.71, 13.505], [7.877, 6.436, 6.717], [0.592, 8.653, 8.648], [2.466, 3.38, 10.848], [10.077, 9.801, 9.132], [9.02, 0.418, 9.608], [10.422, 5.936, 12.732], [6.045, 8.465, 12.892], [7.638, 0.006, 8.892], [7.709, 4.999, 11.665], [5.33, 9.17, 14.202], [3.407, 5.007, 6.584], [8.854, 4.558, 8.512], [0.667, 4.81, 11.88], [5.357, 8.448, 6.021], [8.938, 5.987, 12.118], [4.016, 9.436, 6.363], [3.831, 0.43, 13.053], [8.147, 7.855, 5.872], [7.968, 3.675, 6.253], [6.979, 1.038, 6.545], [7.304, 10.127, 7.366], [4.984, 1.518, 12.466], [5.424, 5.738, 9.989], [7.551, 9.103, 12.862], [4.506, 4.257, 7.5], [0.11, 7.644, 7.484], [5.345, 5.358, 8.413], [6.884, 4.443, 12.887], [3.329, 9.028, 7.812], [9.567, 7.525, 5.104], [6.842, 2.643, 6.881], [9.151, 0.544, 13.587], [10.4, 8.922, 14.565], [2.894, 8.716, 11.401], [7.926, 0.164, 12.577], [3.141, 5.115, 12.924], [2.695, 8.809, 14.658], [6.924, 5.913, 10.525], [1.304, 8.502, 11.547], [0.892, 7.315, 12.588], [0.655, 9.848, 12.193], [10.306, 3.582, 24.915], [1.671, 7.582, 21.05], [7.981, 6.28, 15.524], [10.304, 10.272, 23.39], [5.054, 9.154, 23.102], [10.38, 4.98, 21.191], [5.372, 7.297, 20.719], [5.054, 6.432, 22.903], [5.055, 3.902, 23.093], [6.802, 3.583, 24.912], [4.09, 0.455, 18.8], [8.554, 9.158, 23.097], [5.12, 0.669, 20.644], [6.804, 5.021, 23.383], [10.307, 6.388, 24.855], [10.302, 1.139, 24.867], [5.477, 2.506, 20.187], [1.553, 9.152, 23.098], [1.444, 6.438, 19.462], [9.287, 0.52, 16.689], [1.553, 7.68, 24.487], [3.206, 4.887, 21.255], [4.798, 4.345, 20.189], [8.555, 3.907, 23.101], [6.866, 10.367, 21.245], [9.149, 9.328, 18.884], [0.053, 5.857, 14.334], [8.615, 9.355, 20.714], [5.062, 1.181, 22.906], [8.554, 6.435, 22.9], [3.301, 8.828, 24.917], [7.341, 7.75, 20.727], [3.366, 4.194, 18.755], [7.414, 8.207, 16.673], [3.697, 5.24, 16.88], [1.554, 2.433, 24.492], [8.645, 6.033, 20.637], [5.054, 7.682, 24.49], [1.707, 2.912, 13.297], [1.198, 0.635, 14.58], [10.306, 5.019, 23.384], [3.305, 6.386, 24.859], [1.559, 6.43, 22.901], [10.302, 8.83, 24.914], [3.304, 10.267, 23.389], [2.88, 2.185, 14.642], [6.804, 6.389, 24.858], [6.805, 8.831, 24.916], [8.555, 1.187, 22.906], [1.479, 0.623, 20.585], [1.556, 3.9, 23.097], [2.277, 6.335, 16.243], [3.306, 3.58, 24.914], [3.305, 5.018, 23.384], [8.553, 7.685, 24.485], [5.056, 2.435, 24.488], [3.307, 1.138, 24.858], [1.584, 4.341, 19.93], [1.55, 1.18, 22.909], [3.55, 7.826, 21.269], [10.226, 10.492, 21.326], [6.804, 10.273, 23.391], [1.17, 7.386, 14.971], [3.295, 0.1, 21.316], [6.595, 5.271, 21.176], [8.555, 2.434, 24.492], [3.423, 3.719, 15.712], [1.715, 2.548, 20.631], [6.809, 1.14, 24.866], [3.707, 0.43, 15.575], [1.098, 1.045, 18.522], [10.488, 7.865, 18.618], [7.237, 0.594, 17.761], [1.658, 1.966, 16.654], [8.429, 3.546, 17.251], [0.815, 3.29, 18.247], [8.617, 2.451, 20.108], [5.103, 5.05, 13.818], [1.857, 10.166, 16.488], [5.072, 6.114, 19.221], [4.213, 9.666, 18.636], [7.671, 7.236, 16.093], [5.202, 5.762, 15.868], [3.577, 9.026, 17.799], [1.384, 9.112, 19.773], [9.148, 6.366, 18.798], [8.269, 0.516, 17.238], [4.818, 4.424, 10.695], [0.729, 8.317, 16.867], [6.67, 3.232, 15.779], [8.512, 3.564, 20.099], [9.95, 7.725, 20.959], [1.195, 2.157, 17.812], [7.558, 3.406, 16.498], [5.103, 9.16, 19.504]]}, "structure_after_r2SCAN": {"cell_angstrom": [10.5, 10.5, 30.0], "elements": "O O O O O O Si Si O Si Si O Si Si O O O Si O O O O O Si O Si O O O O O O Si O O Si Si Si O Si O O O O Si O O O Si O O Si Si Si O Si O O O Si O Si O O O Si O O O Si O O O Hf O Hf O O Hf O O O O O Hf Hf O O O O O O Hf O Hf O O O O Hf O O O O O O Hf Hf Hf Hf O O Hf O O O Hf Hf O O O Hf O O O Hf Hf Hf O Hf O O O Hf Hf O O Hf O O O O O Hf O O O O O Lu Lu O C C O O O O C O O O C O C C O", "tags": "01001011010111000000111110000110010111011001010100001110001000111111111121122112221212221211211211112221111212112222212221212222212112111211211111111111111111111111111", "positions_angstrom": [[6.141, 8.973, 7.378], [6.572, 0.981, 12.625], [9.391, 1.949, 9.138], [10.166, 5.298, 6.332], [0.909, 7.925, 10.055], [6.963, 2.756, 8.491], [8.355, 3.213, 9.262], [0.112, 10.236, 13.701], [1.742, 6.793, 5.56], [4.269, 8.567, 10.502], [8.683, 5.002, 6.938], [8.674, 0.372, 11.13], [2.053, 4.013, 12.266], [3.921, 9.772, 14.17], [5.403, 3.307, 6.533], [3.148, 7.397, 7.737], [1.824, 9.548, 8.061], [3.17, 6.574, 6.332], [3.683, 3.306, 8.511], [4.172, 9.455, 9.128], [5.522, 9.009, 11.405], [8.162, 3.672, 10.794], [5.883, 6.825, 13.001], [3.932, 3.145, 10.159], [4.438, 7.0, 10.185], [0.199, 6.823, 6.083], [8.494, 9.266, 6.654], [4.538, 7.1, 5.604], [6.724, 8.22, 5.083], [4.712, 1.838, 10.81], [4.633, 2.649, 13.406], [7.877, 6.436, 6.717], [0.592, 8.653, 8.648], [2.511, 3.254, 10.897], [10.077, 9.801, 9.132], [9.026, 0.414, 9.585], [10.436, 5.907, 12.622], [6.141, 8.395, 12.797], [7.638, 0.006, 8.892], [7.755, 5.082, 11.531], [5.346, 9.046, 14.069], [3.407, 5.007, 6.584], [8.854, 4.558, 8.512], [0.648, 4.699, 11.85], [5.357, 8.448, 6.021], [8.998, 6.054, 11.924], [4.016, 9.436, 6.363], [3.888, 0.343, 12.903], [8.147, 7.855, 5.872], [7.968, 3.675, 6.253], [6.979, 1.038, 6.545], [7.304, 10.127, 7.366], [5.025, 1.447, 12.375], [5.384, 5.732, 9.971], [7.626, 9.054, 12.822], [4.506, 4.257, 7.5], [0.11, 7.644, 7.484], [5.345, 5.358, 8.413], [6.951, 4.59, 12.827], [3.329, 9.028, 7.812], [9.567, 7.525, 5.104], [6.842, 2.643, 6.881], [9.183, 0.537, 13.559], [10.303, 8.804, 14.403], [2.938, 8.726, 11.411], [7.975, 0.13, 12.545], [3.096, 5.079, 12.893], [2.728, 8.706, 14.462], [6.888, 5.979, 10.475], [1.352, 8.489, 11.517], [0.972, 7.238, 12.504], [0.679, 9.811, 12.182], [10.163, 3.314, 24.49], [1.566, 7.386, 20.673], [7.919, 6.542, 15.525], [10.161, 10.004, 22.965], [4.911, 8.886, 22.677], [10.224, 4.712, 20.771], [5.265, 6.956, 20.348], [4.91, 6.164, 22.478], [4.912, 3.634, 22.668], [6.659, 3.315, 24.488], [3.79, -0.043, 18.328], [8.411, 8.889, 22.672], [4.957, 0.35, 20.221], [6.661, 4.753, 22.958], [10.164, 6.12, 24.43], [10.159, 0.871, 24.442], [5.252, 2.173, 19.702], [1.41, 8.884, 22.673], [1.344, 6.215, 19.107], [8.702, 0.629, 16.428], [1.41, 7.412, 24.062], [3.084, 4.652, 20.861], [4.637, 4.022, 19.804], [8.412, 3.639, 22.676], [6.717, 10.125, 20.822], [8.973, 9.067, 18.46], [-0.024, 5.84, 14.224], [8.453, 9.115, 20.302], [4.919, 0.913, 22.481], [8.411, 6.167, 22.475], [3.158, 8.56, 24.492], [7.201, 7.485, 20.341], [3.197, 3.963, 18.401], [6.704, 8.144, 16.699], [3.702, 5.354, 16.863], [1.411, 2.165, 24.066], [8.51, 5.791, 20.218], [4.91, 7.413, 24.065], [1.756, 2.896, 13.406], [1.2, 0.495, 14.637], [10.163, 4.751, 22.959], [3.162, 6.118, 24.434], [1.416, 6.162, 22.476], [10.159, 8.562, 24.489], [3.161, 9.998, 22.964], [2.999, 2.162, 14.696], [6.66, 6.121, 24.433], [6.661, 8.562, 24.49], [8.412, 0.919, 22.481], [1.331, 0.4, 20.221], [1.413, 3.632, 22.672], [2.142, 6.172, 16.131], [3.162, 3.312, 24.489], [3.162, 4.75, 22.959], [8.41, 7.417, 24.06], [4.913, 2.167, 24.063], [3.164, 0.87, 24.433], [1.427, 4.122, 19.606], [1.407, 0.912, 22.484], [3.452, 7.576, 20.821], [10.067, 10.247, 20.897], [6.661, 10.005, 22.966], [1.199, 7.323, 14.811], [3.145, -0.186, 20.898], [6.409, 5.003, 20.716], [8.412, 2.166, 24.067], [3.698, 3.78, 15.592], [1.752, 2.292, 20.176], [6.666, 0.872, 24.441], [3.808, 0.325, 15.422], [0.852, 0.855, 18.128], [10.343, 7.645, 18.258], [6.706, 0.469, 17.622], [1.965, 1.951, 16.611], [8.623, 3.717, 16.582], [0.587, 3.097, 17.95], [8.444, 2.223, 19.428], [5.062, 4.899, 13.786], [2.078, 10.04, 16.554], [4.892, 5.827, 18.76], [4.151, 9.199, 18.248], [7.284, 7.326, 16.107], [5.144, 5.87, 15.674], [3.64, 8.44, 17.408], [1.279, 8.914, 19.347], [9.025, 6.14, 18.391], [7.714, 0.517, 17.028], [4.816, 4.408, 10.707], [0.739, 8.3, 16.59], [6.71, 3.374, 15.307], [8.336, 3.338, 19.537], [9.83, 7.499, 20.495], [1.122, 2.02, 17.562], [7.68, 3.571, 15.927], [5.058, 8.859, 19.136]]}, "run_times": ["melt and quench of 2 cells with the learned potential PET-MAD, 64 runs (167 atoms): 2,391 to 5,762 s each on 4 vCPUs (AMD EPYC, Intel Xeon).", "r²SCAN relaxation, 122 runs (167 atoms): 195 to 1,183 s each on 16 vCPUs (AMD EPYC, Intel Xeon).", "HSE06 single point, 4 runs (167 atoms): 502 to 599 s each on 16 vCPUs (AMD EPYC).", "r²SCAN relaxation (167 atoms): 534 s on 16 vCPUs (AMD EPYC)."]}